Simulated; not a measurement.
{"formula": "MnRh4Zn5", "space_group": "C2/m", "property": "electric field gradients and quadrupole couplings", "method": {"name": "r²SCAN", "program": "dft", "known_error": "In our tests on 74 crystals, none a known magnet or with a U, 83 quadrupole couplings lay typically 10% from the measured ones, but small ones can be far off, and in four salts with nearly degenerate d orbitals Fe's Mössbauer splittings were mostly 1.6 to 3 times too large."}, "notes": ["The gradients are for atoms at rest. Vzz is the tensor's principal value of largest size. A coupling is the size of eQVzz/h, for the isotope's tabulated quadrupole moment Q (Stone, IAEA, INDC(NDS)-0833, 2021). A site's number counts its element's sites in the structure's order.", "The gradients are those of the magnetic state, whose order, uneven filling of the orbitals or slight distortion can give a site a gradient or an asymmetry that the structure's symmetry forbids. Where it makes a site's atoms differ, the largest is given. An NQR line leaves out the hyperfine field of that order, which would split it.", "The remaining notes are on the crystal's structure and ground state.", "r²SCAN can give a metal moments that are too large, or that the real one lacks, and can choose the wrong order."], "values": {"sites": {"Mn": {"Vzz_1e21_V_per_m2": 2.43, "asymmetry": 0.27, "Vzz_axis": "along c (towards a neighbouring Zn)", "isotope": "55Mn", "quadrupole_coupling_size_MHz": 19.4, "highest_NQR_line_MHz": 5.73}, "Rh1": {"Vzz_1e21_V_per_m2": 2.42, "asymmetry": 0.02}, "Rh2": {"Vzz_1e21_V_per_m2": -0.8, "asymmetry": 0.29}, "Zn1": {"Vzz_1e21_V_per_m2": 1.99, "asymmetry": 0.44, "isotope": "67Zn", "quadrupole_coupling_size_MHz": 5.88, "highest_NQR_line_MHz": 1.7}, "Zn2": {"Vzz_1e21_V_per_m2": 2.07, "asymmetry": 0.17, "isotope": "67Zn", "quadrupole_coupling_size_MHz": 6.1, "highest_NQR_line_MHz": 1.82}, "Zn3": {"Vzz_1e21_V_per_m2": -2.12, "asymmetry": 0.54, "isotope": "67Zn", "quadrupole_coupling_size_MHz": 6.27, "highest_NQR_line_MHz": 1.79}}}, "structure": {"cell": {"a": 12.869, "b": 4.224, "c": 5.18, "beta": 106.77}, "sites": [["Mn", "2a", 0, 0, 0], ["Rh", "4i", 0.2003, 0, 0.3014], ["Rh", "4i", 0.4041, 0, 0.1276], ["Zn", "2c", 0, 0, 0.5], ["Zn", "4i", 0.2043, 0, 0.8069], ["Zn", "4i", 0.3962, 0, 0.6202]], "relaxed_in": "r²SCAN", "starting_structure": "a calculated one from the Alexandria database"}, "ground_state": {"method": "r²SCAN", "program": "dft", "energy_above_hull_meV_per_atom": 10, "magnetic_order": "antiferromagnetic"}, "notes_on_the_results": {"notes": ["By Löwdin's projections, Mn's d orbitals hold 5.56 electrons, and dxy + dx²−y² − (dxz + dyz)/2 − dz² is +0.01, with z along the axis of Vzz. These counts move charge from anions to cations, so they compare only between sites with like neighbours, and to about 0.03 electron. A positive imbalance makes Vzz more positive, but uneven p orbitals, which aren't counted, often outweigh it.", "At Rh1, Rh2, Zn1, Zn2 and Zn3, a coarser mesh of k-points may change the gradient by up to a quarter, or by 0.04 × 10²¹ V/m² where it is small."]}, "run_times": {"this_property": ["r²SCAN single point with electric field gradients, 2 runs (20 atoms, spin-polarised): 50 s (336 k-points) and 1.7 min (720 k-points) on 16 vCPUs (AMD EPYC).", "r²SCAN single point (20 atoms, 336 k-points, spin-polarised): 79 s on 16 vCPUs (AMD EPYC).", "Together these used 61 vCPU-minutes."]}}